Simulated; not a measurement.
{"formula": "HfTi6In", "space_group": "Amm2", "property": "altermagnetism and spin splitting", "method": {"name": "r²SCAN", "program": "The DFT code and BoltzTraP2 26.3.1", "known_error": "Its classing of a given order agreed with a second analysis for all 137 antiferromagnets in our tests, and r²SCAN overstated the largest splitting by 40% in the one metal that we set against photoemission (Yang et al., arXiv:2405.12575)."}, "notes": ["The remaining notes are on the crystal's structure and ground state.", "r²SCAN can give a metal moments that are too large, or that the real one lacks, and can choose the wrong order."], "caution": "Some of these results are doubtful; see the notes after them.", "values": {"is_altermagnet": true, "largest_spin_moment_within_a_sphere_μB": 0.67, "wave_type": "d", "mean_splitting_in_the_top_1_eV_of_filled_states_eV": 0.044, "mean_splitting_in_the_bottom_1_eV_of_empty_states_eV": 0.078, "largest_spin_polarisation_of_a_current_percent": 20, "is_clearly_below_other_sorts_of_order": false, "best_other_order_less_best_altermagnet_meV_per_magnetic_atom": -16}, "structure": {"cell": {"a": 4.688, "b": 6.398, "c": 9.878}, "sites": [["Hf", "2a", 0, 0, 0], ["Ti", "2a", 0, 0, 0.4819], ["Ti", "2b", 0.5, 0, 0.8053], ["Ti", "4d", 0, 0.2204, 0.7413], ["Ti", "4e", 0.5, 0.2214, 0.5369], ["In", "2b", 0.5, 0, 0.2751]], "relaxed_in": "r²SCAN", "starting_structure": "a calculated one from the Alexandria database"}, "ground_state": {"method": "r²SCAN", "program": "dft", "energy_above_hull_meV_per_atom": 82, "magnetic_order": "antiferromagnetic", "kind_of_order_is_decided_in_this_method": false}, "notes_on_the_results": {"notes": ["Those differ slightly, which adds to the error of any difference between the runs, and can by itself fail a check.", "In the calculated order, spins are opposed in all of the Ti3–Ti3 pairs at 2.82 Å and in all of the Ti4–Ti4 pairs at 2.83 Å. An element's sites are numbered as they come in the structure. The real crystal's pattern can be another.", "It is an altermagnet, of d-wave type. No translation or inversion takes one spin's atoms to the other's, but a twofold rotation does. So the two spins' bands are split, with a sign that changes across two surfaces through Γ. Of the orders that were searched, the best that isn't an altermagnet lies within 4 meV per magnetic atom of it, which is too close to rank. That compares the best order of each sort on the structure and k-points of the search's rougher runs, and so leaves out what each gains by relaxing. An order that alternates from cell to cell is no altermagnet. For each of the 5 distinct ways to double the cell, the one that is most like this order was also run, with no atom moved from this order's own relaxed structure. The lowest of those, which alternates across the (001) planes, lies 16 meV per magnetic atom lower. The energy that is given for the best other order counts the lowest of the doubled cells too.", "The splittings leave out spin–orbit coupling, and are between each band and the same band of the other spin at its k-point. A mean splitting is over a mesh of 1,009 k-points that is skewed to keep off the planes where symmetry allows no splitting. The largest splitting found in the top 1 eV of the filled states is 0.40 eV, between −0.01 and +0.38 eV from the Fermi level, at a point near k = (0.27, 0.38, 0.5). Bands are paired in order of energy, which understates a splitting where they cross. By BoltzTraP2, at 300 K and with one relaxation time for both spins, a current is polarised by up to 20%, one way along [0 2 1] and the other way along [0 2 −1]. Here k is in the reciprocal axes of the conventional cell.", "The remaining notes are on the crystal's structure and ground state.", "The magnetic order is undecided, since the lowest states are too close to rank with confidence."]}, "run_times": {"this_property": ["r²SCAN single point with band energies (8 atoms, 648 k-points, bands at 504 k-points, spin-polarised): 41 s on 16 vCPUs (AMD EPYC).", "BoltzTraP2, band interpolation and Boltzmann transport for one spin (8 atoms, 9 bands, 396 irreducible k-points): 4 s on 16 vCPUs (AMD EPYC).", "r²SCAN single point, 6 runs (spin-polarised): from 14 s (8 atoms, 288 k-points) to 7.7 min (16 atoms, 144 k-points) on 16 vCPUs, summing to 14 min.", "r²SCAN single point (16 atoms, 144 k-points, spin-polarised): 5.5 min on 16 vCPUs (Intel Xeon).", "Together these used 5.4 vCPU-hours."]}}